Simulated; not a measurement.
{"material": "amorphous GeO₂ on Si₃Ge", "family": "amorphous insulators on silicon, germanium and other cubic channels", "design": {"channel": "Si3Ge", "host": "Ge", "guest": null, "share": 0.3, "nitrogen": 0}, "what": "band alignment of amorphous GeO₂ and Si₃Ge(001), as the mean of 10 stacks", "method": "A stack is periodic, with two abrupt interfaces on Si₃Ge(001), and has no native oxide, interlayer, hydrogen or fixed charge. The insulator has just enough extra anions to take the electrons of the faces' cut bonds. The channel is an unstrained, ordered cell of eight atoms, and not a random alloy. The insulator was melted and quenched between the faces by the learned potential PET-MAD, with every mass set to 25 u, under restraints that keep the channel whole, its back bonds free of anions, the anions apart and the film unpolarised. Then r²SCAN relaxed it for up to about eight steps at one k-point, with the channel's inner planes held, and lined up the two sides by the potentials at their atoms. The insulator's edges are medians over 6 cells of the glass alone, which PET-MAD quenched and r²SCAN relaxed. They are from PBE0 with 1/ε∞ of exact exchange, in one snapshot of PET-MAD's zero-point and 300 K vibrations. The channel's edges are HSE06's at r²SCAN's lattice, with the valence edge raised as spin–orbit coupling raises r²SCAN's. The code is our DFT code, but for the channel's lattice and spin–orbit shift and the glass's ε∞, which are VASP's. The optical permittivity is from r²SCAN in VASP.", "check_against_measurements": {"summary": "This method failed its check, against internal photoemission from one group on 12 channels and photoemission from seven groups on silicon. Between channels, a change in the insulator's conduction edge over the channel's valence edge was 0.68 eV off (root mean square), where 0.5 was allowed and predicting no change gives 0.70. A change of insulator was 0.69 eV off for electrons, against 0.64, and 0.87 for holes, against 0.92. Without silica, both were about twice as far off as predicting no change. Against internal photoemission, the conduction edges of insulators other than silica lay 0.5 eV too low on silicon, on average, and 0.5 eV too high on germanium. Barriers for holes were 0.7 eV too high on average, and Al₂O₃'s and HfO₂'s on silicon 0.9 to 2.3 eV too high. Nine of the alloy channels weren't compared, SiGe among them. The channel's gap, which the barrier for electrons subtracts, is unchecked, as are the density, the permittivity and the bonds.", "properties": {}}, "caveats": ["The potential feels no long-range field, and it sets where the ions near the interface end up, and so the interface's dipole. Melting eight pairs again in r²SCAN moved their mean barriers by up to 0.7 eV, and the standard errors leave that out.", "A stack has a gap if r²SCAN gives it over 0.3 eV at its one k-point. The others are averaged in, and the mean is unsound if they are the majority.", "By our own rule, a cell is partly crystallised if its cations' strongest Bragg peak is over half a perfect crystal's. Glassy ones have 0.15 to 0.4 of it, and some lie between.", "The hybrid's gaps of these glasses can miss those of real films by about 2 eV either way. Silica's is 9.9 eV against a measured 8.9 (Afanas'ev and Stesmans, 2000)."], "percent_of_stacks_with_a_gap": 50.0, "channel_gap_ev": 0.915, "values": {"electron_barrier_ev": 1.039, "hole_barrier_ev": 4.691, "insulator_gap_ev": 6.645, "density_g_cm3": 3.559, "optical_permittivity": 2.553}, "standard_errors_of_sampling": {"electron_barrier_ev": 0.216, "hole_barrier_ev": 0.237, "insulator_gap_ev": 0.203, "density_g_cm3": 0.016, "optical_permittivity": 0.013}, "standard_deviation_between_stacks_ev": 0.632, "with_the_glass_edges_from": {"r2scan": {"electron_barrier_ev": -0.03, "hole_barrier_ev": 2.592}, "hse06": {"electron_barrier_ev": 0.332, "hole_barrier_ev": 3.434}, "dielectric_dependent_pbe0_at_rest": {"electron_barrier_ev": 1.22, "hole_barrier_ev": 4.801}}, "partly_crystallised_but_counted_with_the_rest": {"stacks": "0 of 10", "cells_of_the_glass": "0 of 6"}, "definitions": "The barrier for holes is the channel's valence edge less the insulator's, and that for electrons is the insulator's conduction edge less the channel's. By our own rule, the glass's valence edge passes over one filled level for every 20 anions, which in oxides usually puts it 0.2 to 0.7 eV under the highest, and with nitrogen can put it further. Its conduction edge passes over up to as many empty levels that are spread over fewer than ten atoms.", "run_times": ["r²SCAN and HSE06 on the channel's crystal in our DFT code (8 atoms): 120 s on 16 vCPUs (Intel Xeon).", "melt, quench and vibrations of the glass with PET-MAD, 6 runs (114 atoms): 2,234 to 2,953 s each on 4 vCPUs (AMD EPYC).", "r²SCAN relaxation of the glass in our DFT code, 6 runs (114 atoms): 148 to 634 s each on 16 vCPUs (AMD EPYC, Intel Xeon).", "levels of the glass in our DFT code, once with HSE06 and twice with dielectric-dependent PBE0, 6 runs (114 atoms): 408 to 4,064 s each on 16 vCPUs (AMD EPYC, Intel Xeon).", "melt and quench of the insulator on the channel with PET-MAD, 10 runs (233 atoms): 774 to 1,993 s each on 16 vCPUs (AMD EPYC, Intel Xeon).", "r²SCAN relaxation of the stack in our DFT code, 10 runs (233 atoms): 230 to 455 s each on 16 vCPUs (AMD EPYC, Intel Xeon)."]}